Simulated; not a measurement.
{"formula": "C15H20O3", "space_group": "P-1", "property": "Bader charges", "method": {"name": "r²SCAN+rVV10, with Bader's analysis of the density", "program": "our DFT code", "known_error": "In our tests on over 100 crystals, our DFT code's and VASP's mean charges of an element differed by 0.01 e in the median, and by about 0.3 e at most, in perchlorates, where our DFT code's match a calculation with all the electrons."}, "notes": ["Sites are numbered by element in the order of the structure's list, and are given only where an element's atoms differ by 0.05 e or more.", "A Bader charge is not an oxidation state: in a salt it's usually smaller, and in an alloy it also counts how the atoms share the space.", "Our own script averages the atoms' charges, and gives any maximum of the density on a bond between two like atoms of a non-metal or metalloid to those atoms.", "The remaining notes are on the crystal's structure and ground state.", "In a crystal of molecules, the gap in r²SCAN+rVV10 was typically 35 to 45% narrower than by G₀W₀ in our tests."], "values": {"mean_charges_e": {"C": 0.16, "H": 0.06, "O": -1.19}, "charges_of_unlike_sites_e": {"C1": -0.04, "C2": 0.02, "C3": 0.55, "C4": -0.05, "C5": 0.03, "C6": 0.01, "C7": -0.02, "C8": 0.41, "C9": 0.03, "C10": -0.05, "C11": -0.04, "C12": -0.04, "C13": -0.03, "C14": 1.62, "C15": -0.04, "H1": 0.03, "H2": 0.02, "H3": 0.0, "H4": 0.02, "H5": 0.03, "H6": 0.01, "H7": 0.0, "H8": 0.0, "H9": 0.04, "H10": 0.08, "H11": 0.07, "H12": 0.62, "H13": 0.06, "H14": 0.0, "H15": 0.04, "H16": 0.03, "H17": 0.05, "H18": 0.04, "H19": 0.02, "H20": 0.05, "O1": -1.15, "O2": -1.16, "O3": -1.25}, "mean_basin_volumes_Å3": {"C": 8.9, "H": 6.1, "O": 15.3}}, "structure": {"cell": {"a": 5.829, "b": 7.531, "c": 14.903, "alpha": 96.27, "beta": 93.87, "gamma": 111.18}, "sites": [["C", "2i", 0.0141, 0.0063, 0.3171], ["C", "2i", 0.0236, 0.4647, 0.1749], ["C", "2i", 0.0579, 0.1814, 0.7487], ["C", "2i", 0.0678, 0.7954, 0.5599], ["C", "2i", 0.052, 0.6304, 0.1207], ["C", "2i", 0.0706, 0.3467, 0.6943], ["C", "2i", 0.145, 0.9678, 0.6197], ["C", "2i", 0.1292, 0.8212, 0.1829], ["C", "2i", 0.1548, 0.5406, 0.7545], ["C", "2i", 0.1594, 0.3513, 0.4395], ["C", "2i", 0.2448, 0.1544, 0.3187], ["C", "2i", 0.3174, 0.3251, 0.3782], ["C", "2i", 0.3513, 0.2188, 0.0452], ["C", "2i", 0.3624, 0.0656, 0.0989], ["C", "2i", 0.3938, 0.115, 0.6089], ["H", "2i", 0.042, 0.672, 0.8706], ["H", "2i", 0.124, 0.3943, 0.9192], ["H", "2i", 0.1143, 0.6863, 0.3406], ["H", "2i", 0.1649, 0.6537, 0.7131], ["H", "2i", 0.192, 0.7786, 0.5114], ["H", "2i", 0.1906, 0.3478, 0.6413], ["H", "2i", 0.1909, 0.6421, 0.0735], ["H", "2i", 0.2049, 0.484, 0.2096], ["H", "2i", 0.2132, 0.4836, 0.4867], ["H", "2i", 0.1884, 0.1632, 0.9949], ["H", "2i", 0.337, 0.3369, 0.0911], ["H", "2i", 0.306, 0.1209, 0.8242], ["H", "2i", 0.3125, 0.8552, 0.2189], ["H", "2i", 0.341, 0.5739, 0.7883], ["H", "2i", 0.3748, 0.1382, 0.273], ["H", "2i", 0.378, 0.1864, 0.5499], ["H", "2i", 0.4707, 0.224, 0.6683], ["H", "2i", 0.4965, 0.4364, 0.3762], ["H", "2i", 0.5235, 0.0433, 0.5958], ["H", "2i", 0.518, 0.2716, 0.0118], ["O", "2i", 0.1429, 0.9714, 0.1272], ["O", "2i", 0.2973, 0.2308, 0.7975], ["O", "2i", 0.4519, 0.968, 0.8831]], "relaxed_in": "r²SCAN+rVV10", "starting_structure": "a measured one from the Crystallography Open Database"}, "ground_state": {"method": "r²SCAN+rVV10", "program": "our DFT code", "energy_above_hull_meV_per_atom": 124, "magnetic_order": "none"}, "notes_on_the_results": {"notes": ["The remaining notes are on the crystal's structure and ground state.", "Its volume ends 9% smaller than in the measured structure from which it began. The calculation leaves out thermal and zero-point expansion."]}, "run_times": {"this_property": ["Our DFT code, r²SCAN+rVV10 single point with Bader charges (76 atoms, 80 k-points): 44 s on 16 vCPUs (AMD EPYC)."]}}